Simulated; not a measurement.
{"formula": "Ba2Pt4ZnGe3", "space_group": "P-4m2", "property": "optical response and colour of a metal", "method": {"name": "r²SCAN", "program": "dft", "known_error": "In our tests on 21 metals, its reflectance near 633 nm missed the measured one by 4 percentage points in the median, but by 19 to 28 in copper, TiN and AuAl₂, and in an earlier test by 38 in VN."}, "notes": ["The spectrum is that of independent particles, without local fields or spin–orbit coupling. The free electrons' damping isn't calculated, but taken as 0.1 eV. The transitions between bands are smeared by 0.1 eV, and their lifetimes, which would smooth peaks and dips, are left out.", "A reflectance is a flat surface's at normal incidence, and the colour is that of its mirror reflection in daylight. They and ε are means over polarisations. The film is free-standing and has that mean ε, and the sunlight is AM1.5G. The sphere is far smaller than the wavelength, and a value for a range is a mean over photon energy.", "The lowest plasmon is taken as the first energy at which ε₁ rises through zero with an ε₂ under 2, or under 5 if that zero is sharp. The strongest peak of energy loss can lie far higher. Over 8 eV ε₁ often grazes zero, so the plasmon can be many eV wide, and another zero could have counted. Its energy hasn't been tested against measurement."], "structure": {"cell": {"a": 4.51, "c": 10.225}, "sites": [["Ba", "2g", 0, 0.5, 0.2534], ["Pt", "1a", 0, 0, 0], ["Pt", "1b", 0.5, 0.5, 0], ["Pt", "2g", 0, 0.5, 0.6238], ["Zn", "1c", 0.5, 0.5, 0.5], ["Ge", "1d", 0, 0, 0.5], ["Ge", "2g", 0, 0.5, 0.8794]], "relaxed_in": "r²SCAN", "starting_structure": "a calculated one from the Alexandria database"}, "values": {"unscreened_plasma_energy_of_free_electrons_eV": 4.25, "least_unscreened_plasma_energy_over_polarisations_eV": 3.35, "polarisation_of_plasmon_and_onset": "across c", "lowest_plasmon_eV": 12.51, "interband_onset_eV": null, "reflectance_percent": {"450 nm": 42, "550 nm": 54, "633 nm": 53, "650 nm": 54}, "permittivity_at_633_nm": {"ε1": -2.9, "ε2": 13}, "interband_ε2": {"0.5 eV": 69, "0.75 eV": 43, "1 eV": 27, "1.25 eV": 18, "1.5 eV": 17, "2 eV": 12, "3 eV": 8.6, "5 eV": 6.0}, "plasmonic_quality_−ε1/ε2_at_633_nm": 0.23, "colour_CIELAB": {"L*": 78, "a*": -5, "b*": 10, "C*": 11}, "sunlight_absorbed_by_an_opaque_piece_percent": 41, "daylight_through_a_10_nm_film_percent": 32, "width_of_hyperbolic_range_eV": 0.0, "absorption_of_a_small_sphere_in_water_um2_per_um3": {"400 to 700 nm": 25, "700 to 1350 nm": 7.1}, "mean_interband_ε2_from_800_to_2500_nm": 32}, "ground_state": {"method": "r²SCAN", "program": "dft", "energy_above_hull_meV_per_atom": 66, "magnetic_order": "none"}, "notes_on_the_results": {"notes": ["The free electrons' plasma energy is 4.25 eV (4.6 across c and 3.3 along c). The plasmon is given for light polarised across c, where the crystal conducts best. That polarisation's ε₁ first rises through zero at 1.89 eV, but with an ε₂ of 13 that is too damped to count as a plasmon. The lowest zero that is sharp, or has little loss, is the plasmon at 12.51 eV.", "For light polarised across c, the ε₂ of the transitions between bands is already over 1 at 0.3 eV, the lowest energy that is looked at, so no onset is given. A clear window, in which it stays under 1 just above the plasmon, is looked for only where the plasmon lies under 5 eV.", "At 633 nm, by axis, ε is 1.2 + 13i across c and −11 + 12i along c. Depending on the polarisation, it reflects 45% across c and 69% along c, a contrast of 23 points by the unrounded values.", "The absorption of a small sphere of it in water has no strong, clear peak between 0.5 and 5 eV, but rises to 55 μm² per μm³ by 5 eV. The sphere's plasmon needs ε₁ near −3.5 and a small ε₂.", "From 3.50 eV to 4.30 eV, ε₁ is negative for one polarisation and positive for another, and that is the widest of several such stretches. But to count as hyperbolic it has to be larger in size than ε₂ in both, and no such range is 0.05 eV wide. Within that stretch it comes nearest at 3.80 eV, where ε is −0.98 + 8.0i across c and 2.1 + 5.1i along c."]}, "run_times": {"this_property": ["r²SCAN single point with independent-particle optics (10 atoms, 294 k-points, 147-point k-mesh for the optics, 167 bands, k·p interpolation between the k-points): 1.9 min on 4 vCPUs (AMD EPYC)."]}}